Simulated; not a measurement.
{"property": "how strain changes a hop's barrier", "host": "rock-salt TiN", "formula": "TiN", "defect": "an interstitial B", "symbol": "B_i", "method": "Plane-wave PAW DFT, in a supercell of 128 sites with 4×4×4 k-points, Methfessel–Paxton smearing of 0.2 eV and the defect's own symmetry, at 0 K and without vibrations, dispersion or spin–orbit coupling. The starts are the lowest form and the highest saddle of the lowest path for long-range travel that a search with elastic bands had found in r²SCAN, without strain and with an older build. PBEsol relaxed the atoms to 0.005 eV/Å without strain, and to 0.01 at each strain of the series. The saddle, to twice those forces, came from a minimum-mode search on 2×2×2 k-points that tested its curvature and order once but not its ends, and was mostly followed by relaxations across that mode and our own Newton steps along it. r²SCAN and RPBE each moved the atoms again, without strain. Each method has its own lattice and elastic constants, and its cutoff's middle is 510 eV in PBEsol, 570 eV in r²SCAN and 510 eV in RPBE. Each relaxed cell was searched for lower electronic states of that symmetry. A strained one starts from the unstrained structure and magnetic order, so another form may come lower under strain. Dipoles come from the stress less the perfect supercell's, averaged over the defect's own symmetry.", "known_error": "This kind missed its check against measurements. The main methods missed five measured migration volumes, all small and four of them in metals, by 93% of their mean size on average, and one in its sign. PBEsol came within 15% on average of ten activation volumes of diffusion in Cu, Ag, Au and Al, but those are mostly the vacancy's formation. Five interstitials' anisotropies at rest in bcc metals came within 4% on average, though four were measured only as one range. No compound or saddle's anisotropy was checked. The k-mesh suits the barrier and the migration volume, in which its error mostly cancels, but is coarse for each state's own relaxation volume and dipole. ", "definitions": "Strain and stress are positive in tension. The conventional cell's a lies along x and its b in the plane of x and y, and tensors are listed as xx, yy, zz, yz, xz and xy. The elastic dipole is minus the formation energy's slope in the strain, with the atoms' chemical potentials fixed. The relaxation volume is that energy's slope in the pressure, where 1 Å³ is 6.24 meV/GPa. It's the crystal's change of volume at a fixed number of sites. An atom's listed neighbours are only its nearest, and may leave out bonds that are over about a tenth longer. The barrier is the saddle's energy over the lowest form's, which needn't lie beside it, and leaves out the defect's formation. The migration dipole is the saddle's less the mean over the lowest form's orientations, and a positive migration volume means that pressure raises the barrier. Under biaxial strain the crystal is a film on the named plane with a free face, and under uniaxial stress a bar along the named direction with free sides, both by linear elasticity. Slopes are for the printed orientation under each equivalent plane or direction. The series takes at each sign the one that lowers the energy most, as if the defect could turn, and does so for the form and the saddle separately, so it gives the easiest copy of this hop, which needn't be enough for long-range travel. The barrier's slopes hold only while a strain splits the lowest form's orientations by less than kT.", "notes": ["Another form lay within 0.15 eV of the lowest, and could fall below it under strain."], "host_crystal": {"space_group": "Fm-3m", "a_b_c_Å": {"PBEsol": [4.204, 4.204, 4.204], "r²SCAN": [4.232, 4.232, 4.232], "RPBE": [4.274, 4.274, 4.274]}, "volume_per_atom_Å3": {"PBEsol": 9.29, "r²SCAN": 9.47, "RPBE": 9.76}, "bulk_modulus_GPa": {"PBEsol": 301, "r²SCAN": 296, "RPBE": 262}, "elastic_constants_in_PBEsol_GPa": {"C11": 644, "C12": 129, "C44": 173}}, "lowest_form": {"structure_in_PBEsol": {"point_group_within_0.04_Å": "3m", "in_words": "One B lies between the sites, with 3 N at 1.52 Å and 1 Ti at 1.97 Å. The host's other largest moves are Ti by 0.47 Å.", "nearest_atoms_Å": ["B 0.00 0.00 0.00", "N 0.77 -1.06 -0.77", "N 0.77 0.77 1.06", "N -1.06 0.77 -0.77", "Ti 1.14 1.14 -1.14"]}, "Bader_charges_and_volumes_in_PBEsol": "B +1.66 e and 2.4 Å³; the perfect host's N -1.73 e and 10.8 Å³; the perfect host's Ti +1.73 e and 7.8 Å³", "elastic_dipole_eV": {"PBEsol": [15.8, 15.8, 15.8, -4.4, -4.4, 4.4], "r²SCAN": [16.2, 16.2, 16.2, -5.3, -5.3, 5.3], "RPBE": [15.7, 15.7, 15.7, -4.8, -4.8, 4.8]}, "relaxation_volume_Å3": {"PBEsol": 8.4, "r²SCAN": 8.8, "RPBE": 9.6}}, "saddle": {"structure_in_PBEsol": {"point_group_within_0.04_Å": "mmm", "in_words": "One B lies between the sites, with 2 N at 1.40 Å and 2 Ti at 1.94 Å. The host's other largest moves are Ti by 0.45 Å and Ti by 0.45 Å.", "nearest_atoms_Å": ["B 0.00 0.00 0.00", "N 0.99 -0.99 0.00", "N -0.99 0.99 0.00", "Ti -1.37 -1.37 0.00", "Ti 1.37 1.37 0.00"]}, "Bader_charges_and_volumes_in_PBEsol": "B +1.44 e and 3.2 Å³", "elastic_dipole_eV": {"PBEsol": [23.1, 23.1, 12.1, 0.0, 0.0, 9.2], "r²SCAN": [22.9, 22.9, 13.4, 0.0, 0.0, 9.4], "RPBE": [22.2, 22.2, 12.9, 0.0, 0.0, 9.3]}, "relaxation_volume_Å3": {"PBEsol": 10.3, "r²SCAN": 10.7, "RPBE": 11.7}}, "hop": {"largest_moves_between_its_ends": "B by (-0.4, -0.4, -1.7) Å", "barrier_eV": {"PBEsol": 1.25, "r²SCAN": 1.07, "RPBE": 1.06}, "migration_dipole_eV": {"PBEsol": [7.3, 7.3, -3.7, 0.0, 0.0, 9.2], "r²SCAN": [6.7, 6.7, -2.8, 0.0, 0.0, 9.4], "RPBE": [6.5, 6.5, -2.8, 0.0, 0.0, 9.3]}, "migration_volume_Å3": {"PBEsol": 1.9, "r²SCAN": 1.9, "RPBE": 2.1}, "slopes_of_the_barrier": {"meV_per_%_of_biaxial_strain": {"(0 0 1)": {"PBEsol": -161, "r²SCAN": -147, "RPBE": -142}, "(0 1 0), (1 0 0)": {"PBEsol": -6, "r²SCAN": -9, "RPBE": -7}}, "meV_per_%_of_strain_under_uniaxial_stress": {"[1 0 0], [0 1 0]": {"PBEsol": -67, "r²SCAN": -60, "RPBE": -58}, "[0 0 1]": {"PBEsol": 62, "r²SCAN": 53, "RPBE": 52}}}, "classical_rates_with_an_assumed_prefactor_of_1e13_per_s": {"at_400_°C": {"log10_of_hops_per_s": {"PBEsol": 3.7, "r²SCAN": 5.0, "RPBE": 5.0}, "factor_at_1_GPa_of_pressure": {"PBEsol": 0.81, "r²SCAN": 0.81, "RPBE": 0.8}, "range_of_the_methods_in_decades": 1.4}}}, "agreement_of_the_methods": "Each of the defect's volumes and slopes has 3 methods. Of the 7 that aren't close to zero, they agree on every sign, and their range is a median 12% of the largest size.", "series_in_PBEsol": {"hydrostatic_pressure": {"volume_change_%": [-1.5, 0.0, 1.5], "pressure_GPa": [4.67, 0.0, -4.36], "lowest_form": {"mean_distance_from_B_to_its_3_nearest_N_Å": [1.518, 1.52, 1.522]}, "saddle": {"mean_distance_from_B_to_its_2_nearest_N_Å": [1.399, 1.401, 1.403]}, "barrier_eV": [1.303, 1.248, 1.195]}, "biaxial_strain_on_(0 0 1)_unless_another_is_named": {"strain_%": [-2.0, -1.0, 0.0, 1.0, 2.0], "stress_GPa": [-16.43, -7.69, 0.0, 6.76, 12.67], "volume_change_per_unit_strain": 1.6, "lowest_form": {"mean_distance_from_B_to_its_3_nearest_N_Å": [1.518, 1.518, 1.52, 1.522, 1.524]}, "saddle": {"plane": ["(0 1 0)", "(0 1 0)", null, "(0 0 1)", "(0 0 1)"], "mean_distance_from_B_to_its_2_nearest_N_Å": [1.404, 1.401, 1.401, 1.406, 1.411]}, "barrier_eV": [1.241, 1.249, 1.248, 1.103, 0.988]}, "uniaxial_stress_along_[1 0 0]_unless_another_is_named": {"strain_%": [-1.0, 0.0, 1.0], "stress_GPa": [-6.35, 0.0, 5.67], "volume_change_per_unit_strain": 0.67, "lowest_form": {"mean_distance_from_B_to_its_3_nearest_N_Å": [1.519, 1.52, 1.521]}, "saddle": {"direction": ["[0 0 1]", null, "[1 0 0]"], "mean_distance_from_B_to_its_2_nearest_N_Å": [1.403, 1.401, 1.404]}, "barrier_eV": [1.19, 1.248, 1.181]}}, "run_times": ["PBEsol relaxation and search for lower states of the perfect supercell, in the DFT code (128 atoms): 54 s on 32 vCPUs (AMD EPYC).", "PBEsol relaxation and search for lower states, in the DFT code (129 atoms): 410 s on 32 vCPUs (Intel Xeon).", "PBEsol relaxations and searches for lower states under strain of the perfect supercell, in the DFT code, 5 runs (128 atoms): 111 to 701 s each on 32 vCPUs (AMD EPYC).", "PBEsol relaxations and searches for lower states under strain, in the DFT code, 3 runs (129 atoms): 640 to 2,004 s each on 32 vCPUs (Intel Xeon).", "PBEsol saddle search, in the DFT code (129 atoms): 362 s on 32 vCPUs (Intel Xeon).", "PBEsol saddle search and search for lower states, in the DFT code (129 atoms): 209 s on 32 vCPUs (AMD EPYC).", "PBEsol saddle searches and searches for lower states under strain, in the DFT code, 3 runs (129 atoms): 448 to 3,090 s each on 32 vCPUs (AMD EPYC, Intel Xeon).", "r²SCAN relaxation and search for lower states of the perfect supercell, in the DFT code (128 atoms): 100 s on 32 vCPUs (AMD EPYC).", "r²SCAN relaxation and search for lower states, in the DFT code (129 atoms): 434 s on 32 vCPUs (AMD EPYC).", "r²SCAN saddle search and search for lower states, in the DFT code (129 atoms): 263 s on 32 vCPUs (AMD EPYC).", "RPBE relaxation and search for lower states of the perfect supercell, in the DFT code (128 atoms): 62 s on 32 vCPUs (AMD EPYC).", "RPBE relaxation and search for lower states, in the DFT code (129 atoms): 321 s on 32 vCPUs (AMD EPYC).", "RPBE saddle search and search for lower states, in the DFT code (129 atoms): 226 s on 32 vCPUs (AMD EPYC)."]}